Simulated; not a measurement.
{"formula": "KF", "space_group": "Fm-3m", "property": "the gap and the moments in a hybrid functional", "method": {"name": "a hybrid functional, starting from the crystal as relaxed in r²SCAN", "program": "dft", "settings": {"hybrid": "r2SCAN0"}, "run_in": "r²SCAN0", "as_run": ["The DFT code calculated the crystal as relaxed in r²SCAN, with no atom moved, in r²SCAN0, which has 25% exact exchange at every range, with the rest of exchange and correlation from r²SCAN."], "in_general": "Bands and any moments are made self-consistent in the hybrid from the ground state's magnetic order, with atoms held and without spin–orbit coupling. The less a crystal screens, the more exact exchange it needs. In our tests against 125 nonmagnetic solids' measured gaps, HSE06 was mostly nearer where PBE0 gave under 5 eV, which averaged 0.5 too wide. PBE0 was nearer above. Beyond 6.5 eV both fell short. The DFT code gives the levels and the moments, and our own scripts find the band edges among them."}, "notes": ["The DFT code calculated the crystal as relaxed in r²SCAN, with no atom moved, in r²SCAN0, which has 25% exact exchange at every range, with the rest of exchange and correlation from r²SCAN."], "values": {"band_gap_by_r²SCAN0_in_eV": 9.42}, "structure": {"cell": {"a": 5.318}, "sites": [["K", "4a", 0, 0, 0], ["F", "4b", 0.5, 0.5, 0.5]], "relaxed_in": "r²SCAN", "starting_structure": "a measured one from the Crystallography Open Database"}, "notes_on_the_results": {"notes": ["Band gap (r²SCAN0): 9.42 eV, direct, at Γ. r²SCAN's own gap is 6.91 eV, and direct."]}, "run_times": {"this_calculation": ["r²SCAN0 single point with band energies (2 atoms, 5×5×5 k-mesh, bands at 4 k-points): 3 s on 16 vCPUs (AMD EPYC)."]}}